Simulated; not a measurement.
{"material": "amorphous SiO₂/largely crystalline HfO₂ with an oxide layer of 75% Sn and 25% Al", "family": "dipole layers between amorphous silica and largely crystalline hafnia", "design": {"dopant": "Sn", "codopant": "Al", "share": 25}, "added_cations_1e14_per_cm2": {"Al": 1.81, "Sn": 5.44}, "method": "Learned potentials made this structure. NEP89 quenched the two films, and PET-MAD relaxed them, and then, with every mass set to 25 u, melted the middle of the stack at 5000 K, held it at 3200 K for 4.5 ps, cooled it to 1400 K in 9 ps and then to 100 K, and relaxed it. r²SCAN at 500 eV (PAW, Γ point, dipole correction) then relaxed it for up to 12 steps, towards 0.12 eV/Å. Atoms tagged 0 stayed where the potentials put them, and those tagged 2 moved as one body. The undoped stacks' and crystalline oxides' values were calculated beforehand in the DFT code, with the same PAW files. A threshold shift is the vacuum step of a blank, which is the same stack with a layer of HfO₂, less this stack's.", "check_against_measurements": "This method missed its check: for six elements, differences between mean shifts were 0.32 V off, where 0.25 was allowed and predicting no change gives 0.44. That supports a large change's direction, and not its size. The other quantities are unchecked. Measured with Al alone, in other stacks: +40 mV for each 10¹⁴/cm² (Suarez-Segovia et al., IEEE Electron Device Letters), and +0.12 V for 0.56 nm of its oxide (Zheng et al., IEEE Transactions on Electron Devices, 2022). No measured shift was compared for Sn.", "limits": "There is no silicon channel, gate metal or fixed charge, and the layer was put at the interface by hand. The potentials have no explicit long-range electrostatics. PET-MAD's energies favour large dipoles more than r²SCAN's do, so it probably exaggerates differences between layers. The slab's free faces can set its gap. The melt's height is fixed by an assumed volume for each oxide, which the added thickness mostly repeats.", "note": "This is one small glass. Its step scatters from glass to glass by 0.6 to 1.2 V, depending on the layer, so only the mean of many is a prediction. A state's shares are as the DFT code divides it among the atoms, and another division would give other shares.", "zero_of_the_shifts": "The blank only adds HfO₂ to HfO₂, which should shift nothing, yet its vacuum step lies 0.26 ± 0.05 V from that of the stack with no layer, for an unknown cause. So the zero of these shifts is unsure by about that much, and those from the blank were mostly more negative than the measured ones.", "threshold_shift_of_all_cells_V": {"mean": 0.015, "standard_error": 0.067, "cells": 117, "mean_from_the_stack_with_no_layer": 0.282}, "r2SCAN": {"vacuum_step_hafnia_less_silica_eV": -2.028, "slab_gap_eV": 3.137, "highest_filled_state_shares": {"O": 0.95, "Si": 0.04, "Hf": 0.0, "Al": 0.01, "Sn": 0.0}, "lowest_empty_state_shares": {"O": 0.59, "Si": 0.03, "Hf": 0.03, "Al": 0.01, "Sn": 0.33}, "threshold_shift_V": 0.326, "largest_force_left_eV_per_angstrom": 1.0, "dopants": {"Al": {"effective_coordination_number": 3.95, "oxygen_bond_angstrom": 1.785, "share_of_its_oxygens_on_Si": 0.62, "share_of_its_oxygens_on_Hf": 0.25}, "Sn": {"effective_coordination_number": 4.98, "oxygen_bond_angstrom": 2.021, "share_of_its_oxygens_on_Si": 0.39, "share_of_its_oxygens_on_Hf": 0.57}}, "Si_O_Si_bridges": 40, "oxygens_on_one_Si": 16, "O_O_bonds": 0}, "structure_from_the_learned_potentials": {"cell_angstrom": [10.5, 10.5, 29.0], "elements": "O O O O O Si Si Si Si O Si Si O O O O O O O O Si Si O O Si Si O O O O Si O O Si Si O O Si O O Si Si Si Si O Si O O O O O O Si Si O O O Si O O O O O Si O O O O O Si O O Hf O Hf Hf Hf Hf O O O O O O O O O O O Hf O O O O O O O O O O O O O O Hf Hf Hf O O O O O Hf Hf Hf O O O O O Hf Hf Hf Hf Hf Hf O Hf O Hf Hf O O O O O Hf Hf O O Hf O O O O Al O Sn O Sn Sn Sn O O O O Sn O O O O Al O O O Sn O", "tags": "01101001111001001110010101100011110000111111101110000111000000000011100122111121112121122122212112121221121221212121121212212222112211112122211211111111111111111111111", "positions_angstrom": [[1.5, 6.109, 8.56], [10.49, 1.888, 11.497], [2.464, 7.908, 11.942], [9.453, 1.032, 5.233], [9.838, 8.152, 18.537], [4.208, 8.184, 6.238], [9.647, 2.476, 6.028], [3.005, 8.023, 16.758], [0.881, 7.608, 11.825], [3.75, 9.298, 10.351], [8.108, 4.752, 9.441], [3.072, 6.487, 8.426], [7.533, 4.379, 7.929], [9.482, 1.144, 14.414], [8.498, 3.562, 5.614], [2.8, 2.696, 7.552], [1.918, 1.55, 9.63], [1.533, 3.854, 11.026], [5.927, 8.184, 14.751], [9.347, 2.106, 7.591], [7.524, 4.675, 6.343], [1.79, 4.76, 12.361], [7.769, 8.031, 7.672], [4.755, 2.732, 13.02], [6.704, 9.218, 7.702], [0.06, 6.704, 8.93], [0.797, 6.044, 12.318], [3.265, 4.152, 5.468], [8.193, 6.123, 5.958], [9.105, 8.671, 5.432], [1.511, 2.239, 11.019], [5.143, 0.834, 11.138], [8.985, 0.742, 9.767], [4.176, 1.362, 12.359], [9.963, 10.041, 5.744], [0.976, 9.902, 5.225], [5.645, 8.907, 6.516], [2.952, 1.328, 8.417], [7.925, 1.747, 12.094], [6.469, 1.067, 14.8], [7.462, 7.628, 14.347], [3.809, 7.813, 11.037], [8.968, 1.965, 10.856], [4.6, 4.384, 13.247], [9.512, 5.552, 9.279], [2.338, 2.895, 5.995], [0.163, 8.686, 12.837], [3.614, 6.669, 9.911], [5.181, 7.507, 11.762], [3.351, 7.867, 7.591], [0.69, 3.065, 5.863], [9.98, 10.101, 7.366], [4.397, 5.188, 6.106], [4.923, 10.282, 9.888], [6.037, 9.313, 9.209], [6.006, 4.976, 12.826], [5.934, 4.643, 5.903], [2.359, 10.478, 5.84], [3.961, 5.355, 7.674], [3.424, 9.337, 5.418], [2.252, 0.192, 7.472], [2.692, 1.472, 5.245], [4.458, 0.77, 8.68], [8.807, 7.499, 6.565], [10.143, 7.243, 7.428], [4.354, 6.725, 5.491], [0.274, 7.667, 10.276], [1.539, 3.915, 13.728], [7.108, 5.614, 10.332], [9.003, 0.622, 8.148], [7.481, 0.161, 7.718], [4.362, 8.113, 17.719], [4.031, 4.873, 23.346], [5.181, 3.122, 23.771], [8.213, 8.47, 19.708], [5.843, 2.139, 16.528], [0.558, 6.562, 18.008], [0.325, 10.06, 18.459], [10.431, 3.132, 23.775], [5.014, 0.192, 16.612], [1.164, 3.278, 16.452], [1.566, 2.96, 20.015], [2.739, 3.13, 23.722], [4.04, 2.763, 16.73], [5.501, 4.874, 21.957], [6.913, 3.096, 20.125], [6.818, 1.247, 18.091], [5.5, 8.375, 21.955], [10.427, 10.131, 23.77], [3.051, 8.279, 19.758], [7.986, 10.129, 23.721], [8.028, 8.379, 21.763], [5.502, 1.377, 21.952], [9.959, 5.388, 19.183], [2.736, 10.127, 23.718], [10.094, 5.844, 16.52], [8.437, 8.861, 14.821], [2.78, 1.382, 21.763], [8.766, 3.566, 17.682], [2.778, 8.381, 21.758], [9.314, 10.186, 19.871], [5.178, 10.126, 23.768], [5.176, 6.624, 23.77], [1.818, 4.81, 18.226], [3.237, 4.801, 19.659], [1.366, 10.132, 22.245], [2.921, 1.425, 19.622], [8.029, 4.878, 21.765], [10.427, 6.628, 23.771], [1.915, 8.415, 17.984], [7.984, 6.632, 23.721], [7.115, 5.317, 17.847], [6.62, 3.126, 22.245], [8.297, 1.518, 19.629], [1.37, 3.132, 22.247], [7.518, 6.371, 15.338], [7.146, 6.604, 20.085], [8.031, 1.381, 21.764], [6.86, 10.086, 20.108], [7.988, 3.129, 23.722], [3.033, 4.455, 16.358], [4.029, 8.375, 23.343], [9.279, 8.378, 23.349], [8.102, 4.661, 19.594], [6.616, 6.625, 22.246], [9.282, 4.878, 23.349], [2.735, 6.63, 23.714], [4.034, 1.375, 23.346], [1.731, 6.743, 20.051], [0.184, 3.387, 18.426], [6.617, 10.127, 22.245], [0.25, 8.381, 21.959], [4.085, 2.998, 19.615], [9.437, 3.087, 20.085], [1.597, 10.06, 20.102], [9.256, 3.705, 14.534], [9.283, 1.381, 23.35], [5.717, 10.008, 18.383], [0.252, 1.384, 21.959], [2.78, 4.876, 21.761], [1.364, 6.63, 22.242], [6.848, 8.357, 18.166], [0.433, 9.762, 16.283], [0.25, 4.88, 21.957], [4.156, 4.662, 14.787], [6.508, 6.343, 11.821], [4.141, 10.156, 19.572], [5.19, 9.931, 14.757], [1.591, 0.959, 14.661], [7.83, 2.324, 13.953], [10.128, 9.727, 14.417], [0.473, 2.602, 14.704], [2.451, 6.593, 16.34], [4.297, 5.208, 17.865], [8.559, 3.346, 10.152], [7.648, 7.244, 12.817], [8.382, 4.85, 16.141], [4.064, 0.134, 13.404], [10.025, 1.391, 18.253], [3.388, 5.041, 12.362], [3.101, 9.239, 15.692], [2.021, 0.146, 16.118], [2.624, 1.646, 12.017], [4.356, 6.68, 19.933], [6.933, 3.451, 15.465], [5.715, 6.59, 18.368], [2.12, 0.733, 17.802]]}, "structure_after_r2SCAN": {"cell_angstrom": [10.5, 10.5, 29.0], "elements": "O O O O O Si Si Si Si O Si Si O O O O O O O O Si Si O O Si Si O O O O Si O O Si Si O O Si O O Si Si Si Si O Si O O O O O O Si Si O O O Si O O O O O Si O O O O O Si O O Hf O Hf Hf Hf Hf O O O O O O O O O O O Hf O O O O O O O O O O O O O O Hf Hf Hf O O O O O Hf Hf Hf O O O O O Hf Hf Hf Hf Hf Hf O Hf O Hf Hf O O O O O Hf Hf O O Hf O O O O Al O Sn O Sn Sn Sn O O O O Sn O O O O Al O O O Sn O", "tags": "01101001111001001110010101100011110000111111101110000111000000000011100122111121112121122122212112121221121221212121121212212222112211112122211211111111111111111111111", "positions_angstrom": [[1.5, 6.109, 8.56], [10.475, 1.756, 11.672], [2.445, 7.784, 11.918], [9.453, 1.032, 5.233], [10.066, 7.253, 18.106], [4.208, 8.184, 6.238], [9.647, 2.476, 6.028], [3.05, 7.306, 16.271], [0.872, 7.402, 11.769], [3.712, 9.204, 10.293], [8.148, 4.692, 9.425], [3.072, 6.487, 8.426], [7.533, 4.379, 7.929], [9.22, 0.63, 14.25], [8.498, 3.562, 5.614], [2.8, 2.696, 7.552], [1.871, 1.423, 9.622], [1.42, 3.686, 10.952], [5.976, 7.842, 14.837], [9.347, 2.106, 7.591], [7.524, 4.675, 6.343], [1.82, 4.544, 12.273], [7.769, 8.031, 7.672], [4.893, 2.48, 12.921], [6.704, 9.218, 7.702], [0.04, 6.629, 8.889], [0.881, 5.844, 12.304], [3.265, 4.152, 5.468], [8.193, 6.123, 5.958], [9.105, 8.671, 5.432], [1.489, 2.084, 11.012], [5.131, 0.646, 11.143], [9.103, 0.71, 9.754], [4.164, 1.15, 12.353], [9.963, 10.041, 5.744], [0.976, 9.902, 5.225], [5.645, 8.907, 6.516], [2.952, 1.328, 8.417], [7.824, 1.466, 11.95], [6.307, 0.544, 14.712], [7.459, 7.16, 14.462], [3.802, 7.744, 11.028], [8.936, 1.874, 10.873], [4.684, 4.141, 13.048], [9.586, 5.393, 9.201], [2.338, 2.895, 5.995], [0.028, 8.378, 12.715], [3.654, 6.596, 9.908], [5.174, 7.462, 11.792], [3.351, 7.867, 7.591], [0.69, 3.065, 5.863], [9.98, 10.101, 7.366], [4.397, 5.188, 6.106], [4.885, 10.197, 9.838], [6.027, 9.26, 9.195], [6.033, 4.782, 12.567], [5.934, 4.643, 5.903], [2.359, 10.478, 5.84], [3.961, 5.355, 7.674], [3.424, 9.337, 5.418], [2.252, 0.192, 7.472], [2.692, 1.472, 5.245], [4.458, 0.77, 8.68], [8.807, 7.499, 6.565], [10.143, 7.243, 7.428], [4.354, 6.725, 5.491], [0.232, 7.522, 10.262], [1.558, 3.584, 13.639], [7.194, 5.643, 10.268], [9.003, 0.622, 8.148], [7.481, 0.161, 7.718], [4.481, 7.227, 17.106], [4.434, 3.923, 22.87], [5.584, 2.172, 23.294], [8.414, 7.507, 19.231], [5.556, 1.649, 16.518], [0.764, 5.722, 17.556], [0.536, 9.171, 18.101], [10.834, 2.181, 23.298], [4.876, -0.367, 16.496], [1.028, 2.436, 15.923], [2.093, 2.105, 19.522], [3.142, 2.179, 23.245], [3.794, 1.951, 15.784], [5.904, 3.923, 21.48], [7.206, 2.184, 19.671], [7.044, 0.38, 17.632], [5.903, 7.424, 21.478], [10.83, 9.18, 23.293], [3.387, 7.291, 19.271], [8.388, 9.179, 23.244], [8.43, 7.428, 21.286], [5.905, 0.426, 21.475], [10.273, 4.464, 18.72], [3.139, 9.176, 23.241], [10.172, 5.137, 16.084], [8.567, 8.199, 15.047], [3.183, 0.431, 21.286], [9.009, 2.776, 17.231], [3.181, 7.43, 21.281], [9.562, 9.254, 19.465], [5.581, 9.175, 23.291], [5.578, 5.673, 23.293], [2.043, 3.879, 17.648], [3.518, 3.771, 19.006], [1.769, 9.181, 21.768], [3.252, 0.398, 19.096], [8.432, 3.927, 21.289], [10.83, 5.677, 23.294], [2.118, 7.643, 17.607], [8.387, 5.682, 23.244], [7.265, 4.369, 17.551], [7.022, 2.175, 21.768], [8.541, 0.577, 19.135], [1.772, 2.182, 21.77], [7.307, 5.815, 15.384], [7.58, 5.685, 19.694], [8.434, 0.43, 21.287], [7.132, 9.163, 19.627], [8.391, 2.179, 23.245], [2.862, 3.675, 15.666], [4.432, 7.424, 22.867], [9.682, 7.428, 22.872], [8.407, 3.774, 19.184], [7.018, 5.675, 21.769], [9.685, 3.927, 22.873], [3.138, 5.68, 23.237], [4.437, 0.425, 22.869], [2.082, 5.767, 19.538], [0.386, 2.453, 17.934], [7.02, 9.176, 21.768], [0.653, 7.43, 21.482], [4.468, 1.876, 18.479], [9.743, 2.147, 19.621], [1.93, 9.195, 19.654], [9.091, 3.209, 14.102], [9.686, 0.43, 22.873], [6.013, 9.173, 17.878], [0.655, 0.434, 21.482], [3.183, 3.925, 21.284], [1.767, 5.679, 21.765], [6.992, 7.408, 17.723], [0.604, 9.044, 15.998], [0.653, 3.929, 21.48], [4.248, 4.436, 14.554], [6.514, 6.256, 11.762], [4.449, 9.184, 19.108], [5.069, 9.485, 14.569], [1.265, 0.27, 14.248], [7.574, 1.801, 13.842], [10.023, 9.302, 14.322], [0.269, 2.027, 14.142], [2.399, 5.892, 15.908], [4.52, 4.15, 17.227], [8.57, 3.287, 10.203], [7.649, 6.955, 12.908], [8.432, 4.19, 15.829], [3.93, -0.106, 13.352], [10.177, 0.482, 17.799], [3.418, 4.711, 12.155], [3.129, 8.608, 15.264], [2.053, -0.402, 15.68], [2.627, 1.569, 12.027], [4.7, 5.704, 19.261], [6.806, 2.875, 15.374], [5.835, 5.701, 17.526], [2.236, 0.029, 17.401]]}, "run_times": ["melt and quench of 2 cells with the learned potential PET-MAD, 64 runs (167 atoms): 3,048 to 6,376 s each on 4 vCPUs (AMD EPYC, Intel Xeon).", "r²SCAN relaxation, 128 runs (167 atoms): 121 to 1,069 s each on 16 vCPUs (AMD EPYC, Intel Xeon).", "HSE06 single point, 2 runs (167 atoms): 649 to 962 s each on 16 vCPUs (Intel Xeon)."]}